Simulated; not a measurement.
{"formula": "Bi2MgO6", "space_group": "P4_2/mnm", "property": "point defect", "of": {"defect": "O vacancy", "site": ["O", "4f", 0.3035, 0.3035, 0]}, "method": {"name": "DD-RSH-CAM supercell at one k-point, with the atoms held where r²SCAN left them after a search in PBEsol, and corrected for its size", "program": "VASP 6.6.1, with our DFT code for the band gap and the permittivities, and pydefect 0.10.1 for the correction", "known_error": "Seven anion vacancies' levels were 0.2 eV from measured ones on average."}, "notes": ["Those differ slightly, which adds to the error of any difference between the runs, and can by itself fail a check.", "In our tests on nine oxides of Zn, Cd or main-group metals, DD-RSH-CAM's gap was always wider than the measured one, by 0.7 eV on average. So this gap may be too wide, and levels may lie nearer one edge or both than is given.", "The remaining notes are on the crystal's structure and ground state.", "The ground state's two gaps alone don't show whether spin–orbit coupling has inverted the bands."], "caution": "Some of these results are doubtful; see the notes after them.", "values": {"host_band_gap_eV": 1.84, "stable_charges": null, "transition_levels": [{"charges": "+2/+1", "above_valence_band_eV": null, "below_conduction_band_eV": null}, {"charges": "+1/0", "above_valence_band_eV": null, "below_conduction_band_eV": null}]}, "structure": {"cell": {"a": 4.843, "c": 9.762}, "sites": [["Bi", "4e", 0, 0, 0.333], ["Mg", "2a", 0, 0, 0], ["O", "4f", 0.3035, 0.3035, 0], ["O", "8j", 0.3075, 0.3075, 0.3344]], "relaxed_in": "r²SCAN", "starting_structure": "a calculated one from the Materials Project"}, "ground_state": {"method": "r²SCAN", "program": "our DFT code", "energy_above_hull_meV_per_atom": 14, "magnetic_order": "none"}, "notes_on_the_results": {"notes": ["Charges from +2 to 0 were calculated, in a supercell of 72 atoms whose images lie 9.7 Å apart. There, at one mean-value k-point, away from Γ, VASP relaxed six defect structures with PBEsol, and then, with r²SCAN, the best at each charge that the defect held. A relaxation stops, often at its first step in the second functional, once it is predicted to gain under 4 meV more in the first or 8 meV in the second, and that gain is counted. One that runs out of steps may have up to 50 meV left. The size correction (after Kumagai and Oba) uses a static permittivity of 12.0 to 16.0 by axis, from our DFT code's perturbation theory with r²SCAN. That functional gives this crystal a direct gap of only 0.10 eV, so the permittivity is a rough one, from a coarse k-mesh that avoids the points of high symmetry. Of two sites it is on the one that is lowest at a charge of +2, by 0.01 eV in PBEsol. Its other charges were started only there, and on another site its levels may differ.", "VASP then ran DD-RSH-CAM on three of the defect's structures and on the perfect cell, with the atoms held. Those are the states that were stable in r²SCAN or might become so, and the hybrid hasn't tested any other charge. The valence-band top is the perfect cell's highest level, moved by r²SCAN's step from its k-point to the true top, and the gap of 1.8 eV is DD-RSH-CAM's by our DFT code. These values leave out spin–orbit coupling, which widens the ground state's gap by 0.04 eV. DD-RSH-CAM's share of exact exchange falls from 100% at short range to 17% at long range, which is the inverse of the crystal's electronic permittivity, and is half way between at 0.4 Å.", "As the Fermi level rises through the gap, the defect's charge seems to go from +2 to +1, then 0. (+2/+1) isn't settled: at a charge of +1, not every starting structure settled in the search for a distortion that traps its electron. (+1/0) isn't settled: at a charge of +1, not every starting structure settled in the search for a distortion that traps its electron. It isn't known whether the defect can turn negative.", "Counting from the valence-band top, the study from r²SCAN's energies, in HSE06's gap of 1.0 eV, has (+2/+1) not settled; (+1/0) not settled. Not all of that study's levels are settled.", "At a charge of +2, its nearest Mg (at first 2.08 Å away) moves about 0.2 Å outwards, and its 2 nearest Bi (at first 2.11 Å away) move about 0.25 Å outwards.", "At a charge of +2, DD-RSH-CAM leaves a force of 0.7 eV/Å, net of any in the perfect cell, on an atom, so that state might gain up to some tenths of an eV by relaxing.", "These further numbers aren't settled. By DD-RSH-CAM's own states, at +2, +1 and 0, (+2/+1) lies 0.03 eV inside the conduction band, and (+1/0) lies 0.24 eV inside the conduction band. The energy of so spread an electron depends on the cell. At its one k-point, the perfect crystal's lowest empty level lies 0.84 eV above the conduction-band bottom, and the electron gains up to 0.31 eV by exchange with itself.", "In r²SCAN the crystal's bands meet or nearly do, so its step to the valence-band top is rough.", "The remaining notes are on the crystal's structure and ground state.", "In r²SCAN, a gap as narrow as this crystal's is often half the real one, or less."]}, "run_times": {"this_property": ["Our DFT code, r²SCAN DFPT permittivity and Born charges with their ground state (18 atoms, 192 k-points, further k-points of its own for the field's response): 2.1 min on 16 vCPUs (AMD EPYC).", "Our DFT code, RPA@r²SCAN dielectric matrix at one q-point with its ground state (18 atoms, 4 k-points, 955 empty bands, 150 eV screening cutoff): 23 s on 16 vCPUs (AMD EPYC).", "Our DFT code, DD-RSH-CAM single point (18 atoms, 64 k-points): 50 s on 16 vCPUs (AMD EPYC).", "Our DFT code, HSE06 single point (18 atoms, 64 k-points): 32 s on 16 vCPUs (AMD EPYC).", "Our DFT code, r²SCAN single point with band energies (18 atoms, 72 k-points, bands at 4 k-points): 19 s on 4 vCPUs (Intel Xeon).", "Our DFT code, r²SCAN DFPT permittivity and Born charges with their ground state (18 atoms, 75 k-points): 2.5 min on 16 vCPUs (AMD EPYC).", "Our DFT code, r²SCAN DFPT Γ-point phonons with their ground state (18 atoms, 75 k-points): 15 min on 16 vCPUs (AMD EPYC).", "pydefect, finite-size charge corrections, 8 runs: 2 to 3 s each on 4 vCPUs (AMD EPYC), summing to 20 s.", "Its runs, timed or not, include those on the perfect crystal, and the semilocal search for the defect's structures."]}}